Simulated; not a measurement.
{"formula": "La3SiN4F", "space_group": "Pnma", "property": "lattice thermal conductivity", "of": {"temperature_K": 600}, "method": {"name": "the phonons' Boltzmann equation with three-phonon, four-phonon and isotope scattering, and wave-like tunnelling between branches, on forces from r²SCAN", "program": "The DFT code, phono3py 4.13 and FourPhonon 1.3, with our own scripts for the force constants", "known_error": "In our test of r²SCAN near 300 K on 7 crystals with such strongly damped phonons, it was typically a factor of 1.4 from the measured value, and mostly too low."}, "notes": ["The crystal is taken as perfectly ordered, and any mixing of its elements on one kind of site, as in a solid solution, would usually lower the conductivity, and greatly if their masses differ widely.", "The conductivity is a mean over directions, for the perfect lattice as it is at 0 K, whether or not that survives to this temperature.", "The force constants were fitted to the forces in 40 randomly displaced supercells, with Born charges found by perturbation theory with r²SCAN.", "The strongest bonds set the cubic forces' share, which says little of a loosely held atom.", "The carriers' medians are weighted by the heat that each mode carries, and that of the free path needn't be the product of the other two. These medians follow whichever modes still carry the heat, so more scattering can raise them.", "Branches are counted from the lowest at each wavevector.", "The phonons' mesh has 125 wavevectors, and a listed mode's share of the heat is that of all its equivalent wavevectors together. The modes nearest Γ also stand for the longer waves that the mesh misses, so their shares, and those of the lowest frequencies, depend on the mesh.", "Tunnelling between branches is in the conductivity, and is left out of the shares of the heat and of the medians.", "An element's sites are numbered in the order in which the structure lists them.", "Wavevectors q are in the reciprocal axes of the conventional cell.", "The remaining notes are on the crystal's structure and ground state.", "The gap in r²SCAN is typically 20 to 30% too narrow, by our tests."], "caution": "Some of these results are doubtful; see the notes after them.", "structure": {"cell": {"a": 9.936, "b": 7.739, "c": 6.9}, "sites": [["La", "4c", 0.0335, 0.25, 0.0861], ["La", "8d", 0.1624, 0.0253, 0.5995], ["Si", "4c", 0.3935, 0.25, 0.809], ["N", "4c", 0.2232, 0.25, 0.8731], ["N", "4c", 0.4925, 0.25, 0.0199], ["N", "8d", 0.0777, 0.5568, 0.1906], ["F", "4c", 0.2736, 0.25, 0.3378]], "relaxed_in": "r²SCAN", "starting_structure": "a calculated one from the Materials Project"}, "values": {"conductivity_W_per_m_K": 1.5, "conductivity_by_axis_W_per_m_K": {"a": 1.7, "b": 1.5, "c": 1.3}, "isotopically_pure_conductivity_W_per_m_K": 1.5, "conductivity_in_100_nm_grains_W_per_m_K": 1.4, "conductivity_by_axis_within_one_100_nm_grain_W_per_m_K": {"a": 1.5, "b": 1.4, "c": 1.2}, "frequency_below_which_heat_is_carried_in_100_nm_grains_cm-1": {"50%": 61, "90%": 417}, "percent_of_heat_by_the_lowest_three_branches_in_100_nm_grains": 61, "lattice_thermal_diffusivity_mm2_per_s": 0.58, "isochoric_heat_capacity_MJ_per_m3_K": 2.61, "heat_carriers": {"median_free_path_nm": 9.8, "median_speed_km_per_s": 2.7, "median_lifetime_ps": 3.1, "percent_of_heat_capacity_that_carries_half_the_heat": 0.53}, "frequency_below_which_heat_is_carried_cm-1": {"50%": 54, "90%": 389}, "percent_of_heat_by_frequency_cm-1": {"0 to 100": 75, "100 to 200": 8, "200 to 300": 4, "300 to 400": 3, "400 to 500": 3, "500 to 600": 3, "over 600": 3}, "percent_of_heat_by_branch": {"1": 26, "2": 21, "3": 19, "4": 3, "5": 1, "6": 1, "7 to 108": 30}, "modes_that_carry_the_most_heat": [{"branch": 3, "at": "q = (1/5, 0, 0)", "equivalent_wavevectors": 2, "frequency_cm-1": 40, "speed_km_per_s": 5.8, "lifetime_ps": 8.4, "percent_of_heat": 4.8}, {"branch": 3, "at": "q = (0, 1/5, 0)", "equivalent_wavevectors": 2, "frequency_cm-1": 52, "speed_km_per_s": 5.6, "lifetime_ps": 5.1, "percent_of_heat": 4.0}, {"branch": 3, "at": "q = (1/5, 0, 1/5)", "equivalent_wavevectors": 4, "frequency_cm-1": 63, "speed_km_per_s": 5.1, "lifetime_ps": 3.2, "percent_of_heat": 3.7}, {"branch": 3, "at": "q = (0, 0, 1/5)", "equivalent_wavevectors": 2, "frequency_cm-1": 49, "speed_km_per_s": 4.8, "lifetime_ps": 5.3, "percent_of_heat": 3.6}, {"branch": 2, "at": "q = (1/5, 0, 0)", "equivalent_wavevectors": 2, "frequency_cm-1": 22, "speed_km_per_s": 3.2, "lifetime_ps": 19, "percent_of_heat": 3.5}, {"branch": 1, "at": "q = (0, 0, 1/5)", "equivalent_wavevectors": 2, "frequency_cm-1": 31, "speed_km_per_s": 3.1, "lifetime_ps": 11, "percent_of_heat": 3.0}, {"branch": 1, "at": "q = (1/5, 0, 1/5)", "equivalent_wavevectors": 4, "frequency_cm-1": 35, "speed_km_per_s": 2.9, "lifetime_ps": 7.9, "percent_of_heat": 2.9}, {"branch": 1, "at": "q = (1/5, 1/5, 1/5)", "equivalent_wavevectors": 8, "frequency_cm-1": 39, "speed_km_per_s": 2.6, "lifetime_ps": 5.3, "percent_of_heat": 2.7}], "heat_capacity_weighted_anharmonic_linewidth_percent_of_frequency": 6.1, "cubic_forces_at_classical_thermal_displacements_percent_of_harmonic": 20, "four_phonon_percent_of_heat_carrying_phonons_scattering": 12, "tunnelling_percent_of_conductivity": 36}, "ground_state": {"method": "r²SCAN", "program": "dft", "energy_above_hull_meV_per_atom": 0, "magnetic_order": "none"}, "notes_on_the_results": {"notes": ["The conductivity would be 10% higher without four-phonon scattering, and unchanged in the relaxation-time approximation.", "Our own correction for the longest sound waves, which phono3py's mesh samples poorly, gives 12% of the conductivity.", "The grains' walls are taken to scatter every phonon. The conductivity in grains includes 0.54 W/(m K) of tunnelling, which was calculated again with the walls' scattering added to the modes' widths. The values by axis within one grain include tunnelling.", "Tunnelling isn't calculated again for the mean values without four-phonon scattering and with one isotope of each element, but is held at 0.54 W/(m K).", "By the fitted force constants, the lowest optical mode at Γ is 73 cm⁻¹, with 83% of its kinetic energy on La (74% on La2); and the lowest mode of the waves that double the cell, at q = (1/2, 0, 0), is 51 cm⁻¹, moving the atoms mostly along b, with 84% of its kinetic energy on La (55% on La2 and 29% on La1). A mode can be low because its atoms are heavy, so these shares needn't show which atom is held most loosely.", "At 600 K its phonons are strongly damped. Heat then also shifts their frequencies, which is left out, and can change the value by a third or more.", "A separate calculation of its harmonic spectrum, by frozen waves, found no imaginary mode at its own wavevectors."]}, "run_times": {"this_property": ["Drawing of randomly displaced supercells: 2 s on 4 vCPUs (AMD EPYC).", "r²SCAN single point, 44 runs: from 16 s (108 atoms, 2 k-points) to 2.0 min (180 atoms, 6 k-points) on 16 vCPUs (AMD EPYC), summing to 26 min.", "r²SCAN DFPT permittivity and Born charges with their ground state (36 atoms, 36 k-points, further k-points of its own for the field's response): 46 s on 16 vCPUs (AMD EPYC).", "phono3py and FourPhonon, phonon Boltzmann transport with three-phonon scattering and randomly sampled four-phonon processes, after a fit of force constants to given forces (36 atoms, 125 three-phonon q-points): 5.4 min on 16 vCPUs (Intel Xeon).", "Together these used 8.7 vCPU-hours."]}}